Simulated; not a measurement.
{"formula": "As2Se3", "space_group": "P2_1/m", "property": "refractive index and optical absorption", "method": {"name": "r²SCAN+rVV10 by independent particles, moved to HSE06's gap, without excitons, local fields, phonons or spin–orbit coupling", "program": "dft", "known_error": "In our tests on 54 crystals with direct gaps over 1.2 eV, it missed the refractive index measured below the gap by 3% on average, while Abbe numbers were about a quarter too high, and absorption near the edge was often only half the measured."}, "notes": ["Local fields would lower the index and the absorption most for light polarised perpendicular to its layers. In our tests on four layered semiconductors, that index less the one within the layers was 0.2 to 0.6 too high, so a large birefringence may be half the real one, and a small one many times too small or of the wrong sign.", "The onsets share the error of HSE06's gap. In our tests on 150 semiconductors to which it gave 1 to 4 eV, HSE06 missed the measured gap by 0.3 eV on average, and was up to about 1 eV too narrow in ionic ones."], "caution": "Some of these results are doubtful; see the notes after them.", "values": {"refractive_index_at_long_wavelengths": 4.57, "electronic_permittivity": 20.9, "refractive_index_at_589_nm": 5.47, "refractive_index_at_589_nm_by_polarisation": {"nearly perpendicular to the bc plane": 5.71, "along b": 5.57, "at 3° from c": 5.23}, "birefringence_at_long_wavelengths": 0.592, "birefringence_at_589_nm": 0.483, "abbe_number": null, "onset_of_direct_absorption_at_1_per_μm_eV": 1.18, "onset_above_band_gap_eV": 0.17, "onset_of_direct_absorption_at_10_per_μm_eV": 1.51, "direct_absorption_at_589_nm_per_μm": 48, "efficiency_of_an_ideal_solar_cell_0.5_μm_thick_by_direct_absorption_percent": 27.8}, "measured": ["Measured on As2Se3 (phase not stated): electronic permittivity 10.5 (along a, 300 K).", "Measured on As2Se3 (phase not stated): electronic permittivity 8.8 (along c, 300 K).", "Measured on As2Se3 (amorphous): refractive index 2.784 (at 8000 nm).", "Measured on As2Se3 (amorphous): refractive index 2.796 (at 4000 nm).", "Measured on As2Se3 (amorphous): refractive index 2.81 (at 1560 nm, glass fibre).", "Measured on As2Se3 (amorphous): refractive index 2.9 (at 1060 nm, 298 K).", "Measured on As2Se3 (amorphous, glass): refractive index 2.93 (at 1000 nm)."], "structure": {"cell": {"a": 6.52, "b": 15.192, "c": 9.899, "beta": 102.83}, "sites": [["As", "2e", 0.3797, 0.25, 0.2232], ["As", "2e", 0.5867, 0.25, 0.8049], ["As", "4f", 0.0931, 0.1317, 0.8226], ["As", "4f", 0.1026, 0.6186, 0.7974], ["As", "4f", 0.4092, 0.5146, 0.1784], ["Se", "2a", 0, 0, 0], ["Se", "2e", 0.192, 0.25, 0.6608], ["Se", "2e", 0.7517, 0.25, 0.3488], ["Se", "2e", 0.981, 0.25, 0.9773], ["Se", "4f", 0.2139, 0.5025, 0.6602], ["Se", "4f", 0.2576, 0.1275, 0.3503], ["Se", "4f", 0.3054, 0.6229, 0.3409], ["Se", "4f", 0.484, 0.1262, 0.9794]], "relaxed_in": "r²SCAN+rVV10", "starting_structure": "a guess, made by putting other elements into another crystal's structure, and relaxing or resizing it with learned potentials"}, "ground_state": {"method": "r²SCAN+rVV10", "program": "dft", "energy_above_hull_meV_per_atom": 29, "magnetic_order": "none"}, "notes_on_the_results": {"notes": ["Every transition is moved up by 0.28 eV, which makes the least direct gap 1.04 eV, as in HSE06. The band gap in HSE06 is 1.01 eV, and without phonons nothing is absorbed between the two.", "The transition across r²SCAN+rVV10's least direct gap, at Γ, is weak: its Kane energy 2|p|²/m is 0.66 eV, as a mean over polarisations. The first transition at that point whose mean Kane energy is 1 eV or more lies 0.57 eV higher.", "Some polarisation reaches 1 per μm at 1.10 eV, and at 1.31 eV all of them do, a spread of 0.21 eV. The first polarisation lies at 45° from c and the last at 37° from c, 82° apart.", "Up to 8 eV, the mean ε₂, smoothed, has a peak of 34 at 2.9 eV.", "Light of 589 nm lies above the direct gap, so the index there is the real part of a complex one, which we haven't tested and which can change fast with the wavelength. The mean index doesn't rise from 656 nm to 486, where it is 5.56 and 5.20, so it has no Abbe number.", "Sunlight (AM1.5G) offers 47.7 mA/cm² above the band gap of 1.01 eV, of which a film 500 nm thick on a mirror, with no reflection at its front, absorbs 42.1. With only the radiative loss of a perfect absorber with that gap, a film's efficiency would be 27.8%.", "Spin–orbit coupling, which is left out, narrows the band gap by 0.05 eV, and may move the onsets by as much.", "The remaining notes are on the crystal's structure and ground state.", "The crystal lies 29 meV per atom above another structure of this formula, a measured one (COD 9011471) in space group P2_1/c.", "At its size, the gap in r²SCAN+rVV10 is typically 20 to 40% too narrow, by our tests, and can be under half the real one."]}, "run_times": {"this_property": ["HSE06 single point with band energies (40 atoms, 6 k-points, bands at 9 k-points): 2.2 min on 32 vCPUs (AMD EPYC).", "r²SCAN+rVV10 single point with independent-particle optics, 2 runs (40 atoms, 40 k-points): 79 s (1 k-point for the optics, 58 empty bands) and 95 min (175 empty bands) on 16 vCPUs (AMD EPYC).", "Together these used 27 vCPU-hours."]}}